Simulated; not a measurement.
{"series": "Interstitials in monolayer InSe", "what_changes": "what is put in", "about": "These values are gathered from the members' own records, and the series may have further members that aren't given here. A pair of members is compared in the methods that have both. The methods disagree on it if two put it in opposite orders, each by more than any stated margin, and it's otherwise too close to tell if one is within that margin. Signs are counted likewise. A percentage is null where the mean size is within the margin. Agreement between methods doesn't show that they're right.", "quantities": [{"quantity": "the neutral defect's formation energy, with every element from its own phase, in eV", "methods_and_checks": ["Plane-wave DFT, of single defects or pairs in free-standing monolayers, in cells of 72 to 252 sites at Γ, with no spin–orbit coupling. Each charge's lowest shape and spin was searched for, and charged cells are corrected to a lone defect. HSE06, r²SCAN+rVV10 and rev-vdW-DF2 are relaxed on their own lattices. The screened hybrid, whose exact exchange follows the sheet's screening, is a single point on HSE06's structure. X_Y is X on a site of Y, v a vacancy, ad an adatom and i an interstitial. The levels missed their lab check, by about 15% of the gap against 12 that were measured on substrates, and ordered those no better than chance. HSE06's type of doping was right in 24 of 26 cases. No formation energy was checked against a measurement."], "members": [{"member": "H_i", "note": "At the charge 0, r²SCAN+rVV10 has another shape or spin than HSE06, and rev-vdW-DF2 starts from that.", "HSE06": 1.54, "r²SCAN+rVV10": 1.51, "rev-vdW-DF2": 1.51}, {"member": "Li_i", "note": "A carrier spreads over the cell, so this value depends on the cell's size. In r²SCAN+rVV10 it moves by +0.31 eV from Γ to the zone's boundary. At the charge 0 the same atoms were 0.6 eV lower as another defect, in HSE06, which isn't counted.", "HSE06": 0.45, "r²SCAN+rVV10": 0.47, "rev-vdW-DF2": 0.02}, {"member": "B_i", "note": "At the charge 0 the same atoms were 0.6 eV lower as another defect, in HSE06, which isn't counted.", "HSE06": 3.86, "r²SCAN+rVV10": 3.8, "rev-vdW-DF2": 3.68}, {"member": "C_i", "note": "At the charge 0 the same atoms were 0.1 eV lower as another defect, in HSE06, which isn't counted.", "HSE06": 4.78, "r²SCAN+rVV10": 4.7, "rev-vdW-DF2": 4.48}, {"member": "N_i", "HSE06": 2.84, "r²SCAN+rVV10": 2.51, "rev-vdW-DF2": 2.68}, {"member": "O_i", "HSE06": -1.61, "r²SCAN+rVV10": -1.87, "rev-vdW-DF2": -1.73}, {"member": "Al_i", "note": "At the charge 0 the same atoms were 1.6 eV lower as another defect, in HSE06, which isn't counted.", "HSE06": 2.42, "r²SCAN+rVV10": 2.4, "rev-vdW-DF2": 2.01}, {"member": "Si_i", "note": "At the charge 0 the same atoms were 0.3 eV lower as another defect, in HSE06, which isn't counted.", "HSE06": 2.86, "r²SCAN+rVV10": 2.9, "rev-vdW-DF2": 2.56}, {"member": "Ti_i", "note": "At the charge 0, r²SCAN+rVV10 has another shape or spin than HSE06, and rev-vdW-DF2 starts from that. At the charge 0 the same atoms were 1.5 eV lower as another defect, in HSE06, which isn't counted.", "HSE06": 1.83, "r²SCAN+rVV10": 2.02, "rev-vdW-DF2": 1.72}, {"member": "V_i", "note": "Its reservoir is a metal that HSE06 suits poorly. At the charge 0 the same atoms were 1.0 eV lower as another defect, in HSE06, which isn't counted.", "HSE06": 1.44, "r²SCAN+rVV10": 2.07, "rev-vdW-DF2": 2.56}, {"member": "Cr_i", "note": "Its reservoir is a metal that HSE06 suits poorly. In rev-vdW-DF2 a carrier spreads over the cell, unlike in HSE06. At the charge 0 the same atoms were 0.7 eV lower as another defect, in HSE06, which isn't counted.", "HSE06": 1.82, "r²SCAN+rVV10": 2.16, "rev-vdW-DF2": 2.42}, {"member": "Mn_i", "note": "Its reservoir is a metal that HSE06 suits poorly. At the charge 0, r²SCAN+rVV10 has another shape or spin than HSE06, and rev-vdW-DF2 starts from that. At the charge 0 the same atoms were 2.1 eV lower as another defect, in HSE06, which isn't counted.", "HSE06": 2.02, "r²SCAN+rVV10": 1.98, "rev-vdW-DF2": 2.37}, {"member": "Fe_i", "note": "Its reservoir is a metal that HSE06 suits poorly. At the charge 0 the same atoms were 1.3 eV lower as another defect, in HSE06, which isn't counted.", "HSE06": 2.11, "r²SCAN+rVV10": 2.27, "rev-vdW-DF2": 2.24}, {"member": "Co_i", "note": "Its reservoir is a metal that HSE06 suits poorly.", "HSE06": 1.55, "r²SCAN+rVV10": 1.85, "rev-vdW-DF2": 1.82}, {"member": "Ni_i", "note": "Its reservoir is a metal that HSE06 suits poorly.", "HSE06": 0.93, "r²SCAN+rVV10": 1.09, "rev-vdW-DF2": 0.96}, {"member": "Cu_i", "note": "A carrier spreads over the cell, so this value depends on the cell's size. In r²SCAN+rVV10 it moves by +0.01 eV from Γ to the zone's boundary. At the charge 0, r²SCAN+rVV10 has another shape or spin than HSE06, and rev-vdW-DF2 starts from that. At the charge 0 the same atoms were 0.3 eV lower as another defect, in HSE06, which isn't counted.", "HSE06": 1.69, "r²SCAN+rVV10": 1.98, "rev-vdW-DF2": 1.46}, {"member": "Se_i", "HSE06": 0.07, "r²SCAN+rVV10": 0.04, "rev-vdW-DF2": 0.19}, {"member": "Nb_i", "note": "At the charge 0 the same atoms were 0.6 eV lower as another defect, in HSE06, which isn't counted.", "HSE06": 2.97, "r²SCAN+rVV10": 3.25, "rev-vdW-DF2": 3.35}, {"member": "Mo_i", "HSE06": 3.22, "r²SCAN+rVV10": 3.5, "rev-vdW-DF2": 3.56}, {"member": "Ru_i", "note": "Its reservoir is a metal that HSE06 suits poorly.", "HSE06": 1.55, "r²SCAN+rVV10": 2.05, "rev-vdW-DF2": 2.15}, {"member": "Pd_i", "note": "Its reservoir is a metal that HSE06 suits poorly.", "HSE06": -0.16, "r²SCAN+rVV10": 0.24, "rev-vdW-DF2": 0.24}, {"member": "In_i", "note": "At the charge 0 the same atoms were 1.5 eV lower as another defect, in HSE06, which isn't counted.", "HSE06": 2.75, "r²SCAN+rVV10": 2.62, "rev-vdW-DF2": 2.34}, {"member": "W_i", "note": "At the charge 0 the same atoms were 0.2 eV lower as another defect, in HSE06, which isn't counted.", "HSE06": 4.56, "r²SCAN+rVV10": 4.75, "rev-vdW-DF2": 4.68}, {"member": "Pt_i", "note": "Its reservoir is a metal that HSE06 suits poorly.", "HSE06": 0.07, "r²SCAN+rVV10": 0.42, "rev-vdW-DF2": 0.46}], "agreement": {"margin": 0.1, "all methods": {"on_each_member's_sign": {"agree": 20, "disagree": 1, "too_close_to_tell": 3}, "on_each_pair's_order": {"agree": 233, "disagree": 26, "too_close_to_tell": 17}}, "r²SCAN+rVV10 against HSE06": {"on_each_member's_sign": {"agree": 21, "disagree": 1, "too_close_to_tell": 2}, "on_each_pair's_order": {"agree": 251, "disagree": 3, "too_close_to_tell": 22}, "mean_difference": 0.131, "mean_absolute_difference_as_percent_of_the_mean_size": 10.4, "mean_absolute_difference_in_changes_between_members_as_percent_of_their_mean_size": 16.0}, "rev-vdW-DF2 against HSE06": {"on_each_member's_sign": {"agree": 20, "disagree": 1, "too_close_to_tell": 3}, "on_each_pair's_order": {"agree": 237, "disagree": 21, "too_close_to_tell": 18}, "mean_difference": 0.0904, "mean_absolute_difference_as_percent_of_the_mean_size": 15.3, "mean_absolute_difference_in_changes_between_members_as_percent_of_their_mean_size": 25.7}}}, {"quantity": "the (+1/0) level, in eV above the middle of each method's own gap"}, {"quantity": "the (0/-1) level, in eV above the middle of each method's own gap"}]}